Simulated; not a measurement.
{"material": "amorphous La₀.₆Sc₀.₄O₁.₅ on AlGaAs₂", "family": "amorphous insulators on silicon, germanium and other cubic channels", "design": {"channel": "AlGaAs2", "host": "La", "guest": "Sc", "share": 0.4, "nitrogen": 0}, "what": "one periodic stack of amorphous La₀.₆Sc₀.₄O₁.₅ and AlGaAs₂(001), with two interfaces", "formula": "Al24Ga24La30Sc20As40O87", "method": "A stack is periodic, with two abrupt interfaces on AlGaAs₂(001), and has no native oxide, interlayer, hydrogen or fixed charge. Both of the channel's faces end in Al and Ga. The insulator has just enough extra anions to take the electrons of the faces' cut bonds. The channel is an unstrained, ordered cell of eight atoms, and not a random alloy. The insulator was melted and quenched between the faces by the learned potential PET-MAD, with every mass set to 25 u, under restraints that keep the channel whole, its back bonds free of anions, the anions apart and the film unpolarised. Then r²SCAN relaxed it for up to about eight steps at one k-point, with the channel's inner planes held, and lined up the two sides by the potentials at their atoms. The insulator's edges are medians over 6 cells of the glass alone, which PET-MAD quenched and r²SCAN relaxed. They are from PBE0 with 1/ε∞ of exact exchange, in one snapshot of PET-MAD's zero-point and 300 K vibrations. The channel's edges are HSE06's at r²SCAN's lattice, with the valence edge raised as spin–orbit coupling raises r²SCAN's. The code is our DFT code, but for the channel's lattice and spin–orbit shift and the glass's ε∞, which are VASP's.", "check_against_measurements": {"summary": "This method failed its check, against internal photoemission from one group on 12 channels and photoemission from seven groups on silicon. Between channels, a change in the insulator's conduction edge over the channel's valence edge was 0.68 eV off (root mean square), where 0.5 was allowed and predicting no change gives 0.70. A change of insulator was 0.69 eV off for electrons, against 0.64, and 0.87 for holes, against 0.92. Without silica, both were about twice as far off as predicting no change. Against internal photoemission, the conduction edges of insulators other than silica lay 0.5 eV too low on silicon, on average, and 0.5 eV too high on germanium. Barriers for holes were 0.7 eV too high on average, and Al₂O₃'s and HfO₂'s on silicon 0.9 to 2.3 eV too high. Nine of the alloy channels weren't compared, SiGe among them. The channel's gap, which the barrier for electrons subtracts, is unchecked, as are the density, the permittivity and the bonds.", "properties": {}}, "caveats": ["The potential feels no long-range field, and it sets where the ions near the interface end up, and so the interface's dipole. Melting eight pairs again in r²SCAN moved their mean barriers by up to 0.7 eV, and the standard errors leave that out.", "A stack has a gap if r²SCAN gives it over 0.3 eV at its one k-point. The others are averaged in, and the mean is unsound if they are the majority.", "By our own rule, a cell is partly crystallised if its cations' strongest Bragg peak is over half a perfect crystal's. Glassy ones have 0.15 to 0.4 of it, and some lie between.", "The hybrid's gaps of these glasses can miss those of real films by about 2 eV either way. Silica's is 9.9 eV against a measured 8.9 (Afanas'ev and Stesmans, 2000)."], "this_stack": {"electron_barrier_ev": 1.142, "hole_barrier_ev": 2.496, "r2scan_gap_at_one_k_point_ev": 2.009}, "mean_of_all_stacks": {"electron_barrier_ev": 1.261, "hole_barrier_ev": 2.376, "percent_with_a_gap": 100.0}, "partly_crystallised": false, "strongest_bragg_peak_of_the_cations": 0.356, "mean_atom_of_the_channel_faces": {"bonds_to_insulator_anions": 2.0, "bonds_to_insulator_cations": 0.188, "bonds_along_the_face": 0.0, "share_with_under_four_bonds": 0.0}, "largest_force_left_ev_angstrom": 0.301, "quench_ps": 14.1, "structure_from_learned_potential": {"lattice_angstrom": [[11.347, 0.0, 0.0], [0.0, 11.347, 0.0], [0.0, 0.0, 32.682]], "sites_fractional": [["Al", 0.9941, 0.9826, 0.441], ["Ga", 0.2838, 0.2832, 0.4371], ["Al", 0.0168, 0.5565, 0.4435], ["Ga", 0.255, 0.732, 0.43], ["Al", 0.5387, 0.0315, 0.4403], ["Ga", 0.744, 0.2421, 0.4292], ["Al", 0.4932, 0.4998, 0.4296], ["Ga", 0.7765, 0.7787, 0.429], ["As", 0.1171, 0.3837, 0.4001], ["As", 0.3861, 0.1307, 0.3957], ["As", 0.1354, 0.8824, 0.3945], ["As", 0.384, 0.6281, 0.3847], ["As", 0.6316, 0.3819, 0.3895], ["As", 0.8869, 0.1208, 0.3924], ["As", 0.6235, 0.8837, 0.3924], ["As", 0.8826, 0.631, 0.3895], ["Al", 0.0061, 0.255, 0.3503], ["Ga", 0.2565, 0.0073, 0.3497], ["Al", 0.0087, 0.7581, 0.3476], ["Ga", 0.2445, 0.496, 0.349], ["Al", 0.5021, 0.2525, 0.3477], ["Ga", 0.755, 0.0048, 0.3476], ["Al", 0.5066, 0.7579, 0.3457], ["Ga", 0.7561, 0.5051, 0.3463], ["As", 0.1246, 0.125, 0.3038], ["As", 0.3754, 0.375, 0.3038], ["As", 0.1246, 0.625, 0.3038], ["As", 0.3754, 0.875, 0.3038], ["As", 0.6246, 0.125, 0.3038], ["As", 0.8754, 0.375, 0.3038], ["As", 0.6246, 0.625, 0.3038], ["As", 0.8754, 0.875, 0.3038], ["Al", 0.0, 0.0, 0.2604], ["Ga", 0.25, 0.25, 0.2604], ["Al", 0.0, 0.5, 0.2604], ["Ga", 0.25, 0.75, 0.2604], ["Al", 0.5, 0.0, 0.2604], ["Ga", 0.75, 0.25, 0.2604], ["Al", 0.5, 0.5, 0.2604], ["Ga", 0.75, 0.75, 0.2604], ["As", 0.1246, 0.375, 0.217], ["As", 0.3754, 0.125, 0.217], ["As", 0.1246, 0.875, 0.217], ["As", 0.3754, 0.625, 0.217], ["As", 0.6246, 0.375, 0.217], ["As", 0.8754, 0.125, 0.217], ["As", 0.6246, 0.875, 0.217], ["As", 0.8754, 0.625, 0.217], ["Al", 0.0, 0.25, 0.1736], ["Ga", 0.25, 0.0, 0.1736], ["Al", 0.0, 0.75, 0.1736], ["Ga", 0.25, 0.5, 0.1736], ["Al", 0.5, 0.25, 0.1736], ["Ga", 0.75, 0.0, 0.1736], ["Al", 0.5, 0.75, 0.1736], ["Ga", 0.75, 0.5, 0.1736], ["As", 0.1246, 0.125, 0.1302], ["As", 0.3754, 0.375, 0.1302], ["As", 0.1246, 0.625, 0.1302], ["As", 0.3754, 0.875, 0.1302], ["As", 0.6246, 0.125, 0.1302], ["As", 0.8754, 0.375, 0.1302], ["As", 0.6246, 0.625, 0.1302], ["As", 0.8754, 0.875, 0.1302], ["Al", 0.0012, 0.9956, 0.0859], ["Ga", 0.2476, 0.2518, 0.0864], ["Al", 0.9962, 0.4989, 0.0835], ["Ga", 0.2444, 0.7579, 0.0873], ["Al", 0.4987, 0.9963, 0.0859], ["Ga", 0.7544, 0.2478, 0.0865], ["Al", 0.4924, 0.5054, 0.0887], ["Ga", 0.7541, 0.7463, 0.0846], ["As", 0.1182, 0.3667, 0.0411], ["As", 0.3628, 0.1159, 0.0436], ["As", 0.1172, 0.8654, 0.0381], ["As", 0.3654, 0.6305, 0.0456], ["As", 0.6098, 0.3731, 0.0478], ["As", 0.8861, 0.125, 0.0428], ["As", 0.6226, 0.8648, 0.0421], ["As", 0.8742, 0.6224, 0.0322], ["Al", 0.0174, 0.2273, 0.9916], ["Ga", 0.2188, 0.0168, 0.997], ["Al", 0.0456, 0.7122, 0.9874], ["Ga", 0.235, 0.5087, 0.0037], ["Al", 0.5132, 0.2178, 0.0061], ["Ga", 0.7375, 0.0133, 0.0063], ["Al", 0.5047, 0.7267, 0.0001], ["Ga", 0.7094, 0.5042, 0.0012], ["Sc", 0.1417, 0.2898, 0.6657], ["O", 0.1353, 0.1433, 0.9728], ["O", 0.337, 0.669, 0.6517], ["Sc", 0.1, 0.7969, 0.8869], ["O", 0.8076, 0.3035, 0.4773], ["O", 0.531, 0.3102, 0.5332], ["O", 0.9887, 0.9541, 0.8721], ["La", 0.9225, 0.808, 0.609], ["O", 0.187, 0.244, 0.728], ["Sc", 0.8862, 0.7662, 0.5116], ["O", 0.3283, 0.7396, 0.4815], ["La", 0.7707, 0.2634, 0.8178], ["La", 0.5257, 0.7617, 0.4997], ["O", 0.8249, 0.6929, 0.6589], ["O", 0.1752, 0.6945, 0.7817], ["O", 0.2195, 0.0792, 0.5565], ["La", 0.2052, 0.5307, 0.7283], ["O", 0.9291, 0.577, 0.487], ["O", 0.3279, 0.3556, 0.8787], ["La", 0.5684, 0.9491, 0.8241], ["O", 0.5535, 0.4318, 0.6321], ["La", 0.6119, 0.0079, 0.6192], ["La", 0.8097, 0.1029, 0.5097], ["O", 0.081, 0.4455, 0.6826], ["O", 0.3441, 0.1352, 0.7921], ["O", 0.2901, 0.6953, 0.568], ["La", 0.6945, 0.5928, 0.6084], ["O", 0.3834, 0.4295, 0.8004], ["La", 0.2223, 0.2952, 0.8131], ["Sc", 0.9668, 0.5717, 0.6664], ["O", 0.776, 0.2272, 0.6255], ["O", 0.116, 0.9804, 0.7878], ["O", 0.254, 0.8629, 0.8645], ["O", 0.3156, 0.347, 0.5786], ["O", 0.9178, 0.9409, 0.7376], ["O", 0.7268, 0.727, 0.4808], ["La", 0.1343, 0.2755, 0.5425], ["Sc", 0.5039, 0.4399, 0.9503], ["La", 0.7291, 0.023, 0.7247], ["Sc", 0.4242, 0.7432, 0.6036], ["La", 0.9044, 0.4645, 0.9222], ["O", 0.0508, 0.973, 0.6064], ["O", 0.5181, 0.3021, 0.7257], ["O", 0.0271, 0.0578, 0.4865], ["O", 0.0463, 0.6694, 0.7095], ["La", 0.7497, 0.4903, 0.4971], ["O", 0.1159, 0.4385, 0.7814], ["La", 0.7112, 0.2036, 0.9298], ["La", 0.117, 0.8425, 0.7339], ["O", 0.7381, 0.6643, 0.9097], ["La", 0.8333, 0.8505, 0.9135], ["O", 0.1893, 0.1341, 0.8628], ["O", 0.5105, 0.5197, 0.8951], ["O", 0.4833, 0.2662, 0.9556], ["O", 0.5393, 0.0118, 0.6912], ["O", 0.2737, 0.9397, 0.6971], ["La", 0.7432, 0.6902, 0.7219], ["Sc", 0.3856, 0.8863, 0.9073], ["La", 0.8955, 0.8848, 0.8086], ["O", 0.1227, 0.5868, 0.9707], ["O", 0.2956, 0.9787, 0.9489], ["O", 0.6573, 0.1088, 0.5562], ["O", 0.4869, 0.973, 0.4865], ["Sc", 0.2623, 0.9998, 0.8204], ["O", 0.0729, 0.356, 0.6059], ["Sc", 0.6392, 0.2758, 0.5793], ["O", 0.5759, 0.5973, 0.9794], ["La", 0.2062, 0.5373, 0.6077], ["O", 0.7739, 0.003, 0.9513], ["O", 0.9424, 0.1856, 0.5655], ["O", 0.289, 0.1876, 0.6521], ["Sc", 0.8919, 0.3487, 0.602], ["O", 0.607, 0.2668, 0.8657], ["La", 0.3738, 0.1509, 0.7219], ["O", 0.4396, 0.0284, 0.8791], ["O", 0.4953, 0.7715, 0.8686], ["Sc", 0.494, 0.3923, 0.8506], ["Sc", 0.5127, 0.4541, 0.7579], ["La", 0.3919, 0.4496, 0.5186], ["O", 0.1879, 0.5017, 0.532], ["O", 0.5478, 0.5559, 0.4761], ["O", 0.0655, 0.8006, 0.5296], ["O", 0.5161, 0.1867, 0.6139], ["O", 0.7247, 0.0547, 0.7962], ["O", 0.9871, 0.2049, 0.811], ["La", 0.2491, 0.0042, 0.6255], ["Sc", 0.2279, 0.4894, 0.906], ["O", 0.6359, 0.5173, 0.7139], ["Sc", 0.5659, 0.6784, 0.9153], ["O", 0.881, 0.931, 0.5443], ["O", 0.5403, 0.6694, 0.5638], ["O", 0.3278, 0.4635, 0.9591], ["O", 0.8078, 0.2201, 0.7357], ["La", 0.3175, 0.1699, 0.9176], ["O", 0.6319, 0.1319, 0.9955], ["O", 0.6186, 0.4577, 0.8075], ["O", 0.0147, 0.1669, 0.6675], ["O", 0.3851, 0.8777, 0.7883], ["O", 0.8149, 0.6936, 0.5621], ["O", 0.5619, 0.7091, 0.6559], ["O", 0.2907, 0.2502, 0.4942], ["O", 0.8483, 0.6791, 0.7851], ["O", 0.1391, 0.6398, 0.4543], ["O", 0.3241, 0.4333, 0.6673], ["La", 0.4477, 0.8296, 0.7128], ["O", 0.7011, 0.4161, 0.9518], ["O", 0.201, 0.635, 0.8724], ["O", 0.4731, 0.788, 0.9524], ["O", 0.0381, 0.6391, 0.6178], ["O", 0.7615, 0.4134, 0.5654], ["O", 0.8485, 0.4697, 0.853], ["O", 0.9623, 0.7295, 0.859], ["O", 0.0779, 0.4285, 0.8872], ["La", 0.3398, 0.6975, 0.8207], ["Sc", 0.0078, 0.1276, 0.8651], ["Sc", 0.4035, 0.3165, 0.6287], ["La", 0.0091, 0.1481, 0.7433], ["La", 0.7258, 0.6219, 0.837], ["Sc", 0.0619, 0.976, 0.5407], ["O", 0.6327, 0.8427, 0.75], ["O", 0.8462, 0.187, 0.8781], ["La", 0.7008, 0.3342, 0.6863], ["Sc", 0.9194, 0.0975, 0.6225], ["O", 0.9247, 0.292, 0.956], ["O", 0.7328, 0.8475, 0.8482], ["Sc", 0.1894, 0.6776, 0.5165], ["O", 0.806, 0.9759, 0.644], ["O", 0.0176, 0.7883, 0.9424], ["O", 0.4296, 0.9204, 0.5999], ["O", 0.4202, 0.6038, 0.7345], ["O", 0.8894, 0.8757, 0.4557], ["La", 0.4251, 0.1263, 0.5308], ["O", 0.3836, 0.4089, 0.4476], ["La", 0.0274, 0.5633, 0.8238], ["O", 0.8356, 0.454, 0.6482], ["O", 0.6511, 0.1266, 0.455], ["Sc", 0.4653, 0.557, 0.6739]]}, "structure_after_r2scan": {"lattice_angstrom": [[11.347, 0.0, 0.0], [0.0, 11.347, 0.0], [0.0, 0.0, 32.682]], "sites_fractional": [["Al", 0.9836, 0.9811, 0.4404], ["Ga", 0.2785, 0.275, 0.4373], ["Al", 0.0175, 0.5526, 0.4398], ["Ga", 0.251, 0.7391, 0.4265], ["Al", 0.5352, 0.0292, 0.4401], ["Ga", 0.7422, 0.2416, 0.4314], ["Al", 0.4889, 0.4925, 0.4334], ["Ga", 0.771, 0.7729, 0.427], ["As", 0.1176, 0.3799, 0.3992], ["As", 0.3839, 0.1286, 0.3951], ["As", 0.1295, 0.8862, 0.393], ["As", 0.3858, 0.6252, 0.3864], ["As", 0.63, 0.3819, 0.391], ["As", 0.8825, 0.1224, 0.3924], ["As", 0.6217, 0.8837, 0.3913], ["As", 0.8809, 0.6294, 0.3874], ["Al", 0.0042, 0.2534, 0.3501], ["Ga", 0.2558, 0.0067, 0.3491], ["Al", 0.0073, 0.7581, 0.3471], ["Ga", 0.2462, 0.4957, 0.3495], ["Al", 0.5017, 0.2524, 0.3484], ["Ga", 0.7539, 0.0044, 0.3477], ["Al", 0.5051, 0.7555, 0.3461], ["Ga", 0.754, 0.5031, 0.3464], ["As", 0.1246, 0.125, 0.3038], ["As", 0.3754, 0.375, 0.3038], ["As", 0.1246, 0.625, 0.3038], ["As", 0.3754, 0.875, 0.3038], ["As", 0.6246, 0.125, 0.3038], ["As", 0.8754, 0.375, 0.3038], ["As", 0.6246, 0.625, 0.3038], ["As", 0.8754, 0.875, 0.3038], ["Al", 0.0, 0.0, 0.2604], ["Ga", 0.25, 0.25, 0.2604], ["Al", 0.0, 0.5, 0.2604], ["Ga", 0.25, 0.75, 0.2604], ["Al", 0.5, 0.0, 0.2604], ["Ga", 0.75, 0.25, 0.2604], ["Al", 0.5, 0.5, 0.2604], ["Ga", 0.75, 0.75, 0.2604], ["As", 0.1246, 0.375, 0.217], ["As", 0.3754, 0.125, 0.217], ["As", 0.1246, 0.875, 0.217], ["As", 0.3754, 0.625, 0.217], ["As", 0.6246, 0.375, 0.217], ["As", 0.8754, 0.125, 0.217], ["As", 0.6246, 0.875, 0.217], ["As", 0.8754, 0.625, 0.217], ["Al", 0.0, 0.25, 0.1736], ["Ga", 0.25, 0.0, 0.1736], ["Al", 0.0, 0.75, 0.1736], ["Ga", 0.25, 0.5, 0.1736], ["Al", 0.5, 0.25, 0.1736], ["Ga", 0.75, 0.0, 0.1736], ["Al", 0.5, 0.75, 0.1736], ["Ga", 0.75, 0.5, 0.1736], ["As", 0.1246, 0.125, 0.1302], ["As", 0.3754, 0.375, 0.1302], ["As", 0.1246, 0.625, 0.1302], ["As", 0.3754, 0.875, 0.1302], ["As", 0.6246, 0.125, 0.1302], ["As", 0.8754, 0.375, 0.1302], ["As", 0.6246, 0.625, 0.1302], ["As", 0.8754, 0.875, 0.1302], ["Al", 0.9999, 0.9975, 0.0847], ["Ga", 0.2481, 0.25, 0.0865], ["Al", 0.9966, 0.4973, 0.0836], ["Ga", 0.2468, 0.7549, 0.0883], ["Al", 0.5025, 0.994, 0.0867], ["Ga", 0.7557, 0.2458, 0.0855], ["Al", 0.4941, 0.5039, 0.0887], ["Ga", 0.756, 0.7448, 0.0848], ["As", 0.1163, 0.3636, 0.041], ["As", 0.3667, 0.1121, 0.0453], ["As", 0.1181, 0.8598, 0.0407], ["As", 0.3685, 0.6294, 0.0459], ["As", 0.6082, 0.3689, 0.0475], ["As", 0.8861, 0.126, 0.0384], ["As", 0.6259, 0.8648, 0.0424], ["As", 0.8745, 0.618, 0.0326], ["Al", 0.0318, 0.2199, 0.988], ["Ga", 0.2313, 0.0004, 0.0004], ["Al", 0.047, 0.7076, 0.9901], ["Ga", 0.2368, 0.506, 0.0058], ["Al", 0.5116, 0.215, 0.0058], ["Ga", 0.7332, 0.0136, 0.0026], ["Al", 0.5108, 0.7235, 0.0013], ["Ga", 0.7113, 0.4949, 0.0003], ["Sc", 0.1405, 0.2988, 0.6612], ["O", 0.1542, 0.1322, 0.9786], ["O", 0.3003, 0.6678, 0.6416], ["Sc", 0.1302, 0.792, 0.8964], ["O", 0.7996, 0.2993, 0.4806], ["O", 0.4806, 0.2858, 0.5539], ["O", 0.9416, 0.0012, 0.8818], ["La", 0.8905, 0.8078, 0.6061], ["O", 0.1789, 0.2718, 0.7239], ["Sc", 0.8841, 0.7525, 0.5085], ["O", 0.3188, 0.7556, 0.4777], ["La", 0.7627, 0.2763, 0.8137], ["La", 0.5156, 0.7568, 0.5001], ["O", 0.7958, 0.6957, 0.6569], ["O", 0.1759, 0.6813, 0.7798], ["O", 0.195, 0.0726, 0.5567], ["La", 0.191, 0.5021, 0.7328], ["O", 0.9298, 0.5749, 0.483], ["O", 0.3063, 0.3591, 0.8807], ["La", 0.5676, 0.949, 0.8246], ["O", 0.5288, 0.4564, 0.633], ["La", 0.5835, 0.0031, 0.6259], ["La", 0.7942, 0.0939, 0.5131], ["O", 0.0736, 0.4588, 0.6777], ["O", 0.3072, 0.1402, 0.7904], ["O", 0.3207, 0.6578, 0.5558], ["La", 0.671, 0.5994, 0.609], ["O", 0.3551, 0.4287, 0.7967], ["La", 0.1971, 0.3015, 0.8202], ["Sc", 0.9466, 0.576, 0.6658], ["O", 0.7782, 0.2313, 0.6292], ["O", 0.1039, 0.9643, 0.7894], ["O", 0.2674, 0.8749, 0.8674], ["O", 0.275, 0.3479, 0.5807], ["O", 0.9107, 0.9602, 0.7383], ["O", 0.7193, 0.7185, 0.4779], ["La", 0.1101, 0.2689, 0.5406], ["Sc", 0.4974, 0.4353, 0.9535], ["La", 0.7208, 0.0269, 0.7267], ["Sc", 0.4062, 0.755, 0.6006], ["La", 0.8682, 0.4267, 0.9105], ["O", 0.0248, 0.965, 0.6054], ["O", 0.5119, 0.3153, 0.7299], ["O", 0.0111, 0.0532, 0.487], ["O", 0.9777, 0.6658, 0.717], ["La", 0.7505, 0.4945, 0.5], ["O", 0.0794, 0.4325, 0.7844], ["La", 0.6482, 0.1631, 0.9179], ["La", 0.0914, 0.8286, 0.7353], ["O", 0.7377, 0.6547, 0.9065], ["La", 0.842, 0.8423, 0.9155], ["O", 0.1734, 0.1335, 0.8673], ["O", 0.4962, 0.5138, 0.8999], ["O", 0.4739, 0.2587, 0.9548], ["O", 0.5199, 0.0134, 0.6978], ["O", 0.2485, 0.9215, 0.6986], ["La", 0.7621, 0.6973, 0.7273], ["Sc", 0.4047, 0.891, 0.9103], ["La", 0.8992, 0.9296, 0.8156], ["O", 0.1339, 0.5913, 0.9714], ["O", 0.2934, 0.9643, 0.9496], ["O", 0.6365, 0.0959, 0.5626], ["O", 0.4816, 0.9698, 0.4858], ["Sc", 0.2451, 0.0002, 0.8199], ["O", 0.0483, 0.3579, 0.6036], ["Sc", 0.6293, 0.2605, 0.5841], ["O", 0.5799, 0.5937, 0.9803], ["La", 0.1791, 0.5387, 0.6033], ["O", 0.748, 0.9909, 0.9469], ["O", 0.9214, 0.1771, 0.5653], ["O", 0.2882, 0.1869, 0.6509], ["Sc", 0.872, 0.354, 0.6014], ["O", 0.5813, 0.2745, 0.8547], ["La", 0.3685, 0.1723, 0.7227], ["O", 0.4795, 0.0381, 0.8912], ["O", 0.5006, 0.7676, 0.869], ["Sc", 0.4682, 0.4035, 0.8497], ["Sc", 0.503, 0.474, 0.758], ["La", 0.37, 0.4344, 0.521], ["O", 0.1686, 0.4943, 0.5257], ["O", 0.5381, 0.5425, 0.4817], ["O", 0.0657, 0.7913, 0.5277], ["O", 0.5406, 0.2078, 0.6349], ["O", 0.7139, 0.0667, 0.798], ["O", 0.9644, 0.1891, 0.816], ["La", 0.2127, 0.0057, 0.6323], ["Sc", 0.2096, 0.4923, 0.9106], ["O", 0.6615, 0.5176, 0.7285], ["Sc", 0.5667, 0.6683, 0.9163], ["O", 0.8681, 0.914, 0.5406], ["O", 0.5561, 0.736, 0.5682], ["O", 0.3204, 0.448, 0.9615], ["O", 0.8057, 0.224, 0.7343], ["La", 0.2957, 0.1705, 0.9223], ["O", 0.6282, 0.1313, 0.9921], ["O", 0.5669, 0.5143, 0.8134], ["O", 0.0291, 0.1551, 0.6653], ["O", 0.3801, 0.8814, 0.7907], ["O", 0.8133, 0.6638, 0.5562], ["O", 0.5206, 0.7213, 0.654], ["O", 0.276, 0.2375, 0.4939], ["O", 0.8598, 0.7132, 0.7921], ["O", 0.1396, 0.6379, 0.4493], ["O", 0.3032, 0.4266, 0.6625], ["La", 0.4362, 0.8324, 0.7176], ["O", 0.6946, 0.4023, 0.9526], ["O", 0.2162, 0.642, 0.8789], ["O", 0.4804, 0.7843, 0.9535], ["O", 0.0248, 0.6603, 0.6215], ["O", 0.7328, 0.4052, 0.5657], ["O", 0.8303, 0.4784, 0.8419], ["O", 0.9951, 0.7707, 0.8623], ["O", 0.0633, 0.4502, 0.8819], ["La", 0.3395, 0.6993, 0.8229], ["Sc", 0.9844, 0.1623, 0.8802], ["Sc", 0.3956, 0.3179, 0.6238], ["La", 0.0052, 0.1618, 0.7433], ["La", 0.7114, 0.6465, 0.834], ["Sc", 0.0495, 0.9655, 0.5402], ["O", 0.6276, 0.8434, 0.7545], ["O", 0.8165, 0.2418, 0.8824], ["La", 0.6841, 0.3418, 0.6867], ["Sc", 0.9057, 0.0987, 0.6248], ["O", 0.9869, 0.2641, 0.9397], ["O", 0.7319, 0.8604, 0.8519], ["Sc", 0.1888, 0.6712, 0.5108], ["O", 0.7842, 0.9789, 0.6448], ["O", 0.0255, 0.7938, 0.9472], ["O", 0.3931, 0.9355, 0.5995], ["O", 0.4034, 0.6016, 0.7292], ["O", 0.8862, 0.8668, 0.4529], ["La", 0.3934, 0.0986, 0.5332], ["O", 0.379, 0.3983, 0.4486], ["La", 0.0154, 0.5873, 0.8232], ["O", 0.8171, 0.4612, 0.6464], ["O", 0.6483, 0.123, 0.4549], ["Sc", 0.4227, 0.5681, 0.6679]]}, "definitions": "The barrier for holes is the channel's valence edge less the insulator's, and that for electrons is the insulator's conduction edge less the channel's. By our own rule, the glass's valence edge passes over one filled level for every 20 anions, which in oxides usually puts it 0.2 to 0.7 eV under the highest, and with nitrogen can put it further. Its conduction edge passes over up to as many empty levels that are spread over fewer than ten atoms.", "run_times": ["r²SCAN and HSE06 on the channel's crystal in our DFT code (8 atoms): 41 s on 16 vCPUs (AMD EPYC).", "melt, quench and vibrations of the glass with PET-MAD, 6 runs (100 atoms): 939 to 1,345 s each on 4 vCPUs (Intel Xeon).", "r²SCAN relaxation of the glass in our DFT code, 6 runs (100 atoms): 107 to 653 s each on 16 vCPUs (AMD EPYC, Intel Xeon).", "levels of the glass in our DFT code, once with HSE06 and twice with dielectric-dependent PBE0, 6 runs (100 atoms): 253 to 316 s each on 16 vCPUs (AMD EPYC).", "melt and quench of the insulator on the channel with PET-MAD, 10 runs (225 atoms): 417 to 1,212 s each on 16 vCPUs (AMD EPYC, Intel Xeon).", "r²SCAN relaxation of the stack in our DFT code, 10 runs (225 atoms): 354 to 557 s each on 16 vCPUs (AMD EPYC, Intel Xeon)."]}